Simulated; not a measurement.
{"property": "XPS core-level shifts at a defect", "host": "monoclinic HfO₂", "formula": "HfO2", "space_group": "P2_1/c", "defect": "Sn on a site of Hf next to Zr on a site of Hf", "symbol": "Sn_Hf–Zr_Hf(0)", "charge": 0, "series": ["Core-level shifts of Sn in monoclinic HfO₂", "Core-level shifts of Zr in monoclinic HfO₂", "Core-level shifts of the host's atoms around a guest on a site of Hf next to Zr on a site of Hf in monoclinic HfO₂"], "method": "Every value is calculated by DFT, and not measured, in the plane-wave PAW program VASP 6.6.1. The cell has 144 sites, on a lattice from r²SCAN in our DFT code, with one mean-value k-point, a cutoff of 410 eV and the PAW files Hf_sv_GW, O, Sn_d and Zr_sv. The start is the lowest state of this charge in an earlier search of many sites, shapes and spins, in r²SCAN and HSE06. Its relaxation is in the meta-GGA r²SCAN, as a closed shell. That state's bonds, charges and core levels are used to choose at most three atoms, within 5.5 Å of the defect. On that structure, r²SCAN, the screened hybrid HSE06 and the GGA PBEsol give each one's binding energy as the difference of two total energies (ΔSCF), without and with a whole core hole. Its electron leaves the cell, the valence electrons relax, and the atoms and the other core electrons are held. The hole has no spin, and there is no spin–orbit coupling. Such an energy holds a constant of the PAW file, so only its shift is given, from a reference in the same supercell. Our own code aligns each cell with the perfect one by its far atoms' core levels, and takes out the potential of a charged defect's images, as Kumagai and Oba's point charges (Phys. Rev. B 89, 195205) in the crystal's calculated static permittivity. Bader charges are from critic2, with the smooth valence density summed in the whole density's basins, so they can differ from all-electron ones. The warm-ups start from neutral atoms' density, which in a charged cell draws a harmless warning from VASP's mixer (BRMIX).", "definitions": "A positive shift is to a higher binding energy. It's that between two peaks of one sample, with one Fermi level, in the limit of few defects. A defect that moves the Fermi level also moves all the peaks together, which isn't counted. A charged defect's own potential is counted, with no screening by free carriers or by a nearby defect of the other sign. The initial-state part is from the Kohn–Sham core level in the ground state, and the screening part is the rest, which is negative where the electrons screen the hole better than at the reference. The final state is the one that an SCF with a closed shell reached, and there are no satellites, widths or intensities. Few atoms lie beside a dilute defect, so a shift doesn't show that its peak could be seen. A small v is a vacancy.", "lab_check": "This method missed its lab check, whose mark was a mean miss of 25%. On 36 shifts of a host's atom with one or two known bonds changed, r²SCAN's mean miss was 0.63 eV, or 56% of the measured shifts' mean size (59% in HSE06 and 52% in PBEsol). Of the 34 that were measured at 0.3 eV or more, it gave 33 the right sign and 1 almost no shift, but it gave the smaller shift of Si–H in silicon the wrong sign. All are lines of O, C, Si, Ge or As, so no metal's line was checked, and none was measured at a lone defect in a bulk crystal. They are of the same bond at a surface, at an interface or in a film, where its strain, screening and charge differ. Our shift was too large in 13 of the 14 where our defect was charged (mostly O–H), and too small in 15 of the 22 where it was neutral. On 6 shifts between two forms of a guest, mostly in heavily doped or implanted samples, r²SCAN's mean miss was 2.55 eV (89%), with every sign right. Most of that miss is from two shifts in SiO₂ between forms of opposite charge, which it made about 2.5 times too large.", "known_error": "In our tests in r²SCAN, a cell about twice as large moved 35 shifts at 16 charged defects by a mean 0.02 eV (1.5% of their mean size) and at most 0.08, and 12 shifts at 6 neutral ones by a mean 0.04 eV (6%) and at most 0.15, at a deep defect in silicon. A cutoff of 600 eV with harder PAW files for the light elements moved 20 shifts by a mean 0.01 eV (0.7%). Like atoms' core levels in the perfect cells differ by up to 0.04 eV, and mostly by under 0.01, so a shift of under 0.1 eV means little. Searching 61 defects again, with three times the random moves, found a lower state at 7 of their 183 stable charges (4%).", "lines": [{"line": "Sn 3d", "atom": "Sn1", "which": "the defect's own Sn", "neighbours_in_r²SCAN": "7 O at 2.04 to 2.39 Å", "Bader_charge_in_r²SCAN_e": 2.56, "against": "the line of Sn_Hf(0) in the same crystal", "shift_eV": {"r²SCAN": 0.0, "HSE06": 0.0, "PBEsol": 0.0}, "agreement_between_methods": "The three methods agree that it's within 0.1 eV of zero. They span 0.00 eV.", "parts_in_r²SCAN_eV": {"initial_state": 0.01, "screening": -0.01}, "alignment_and_images_included_in_r²SCAN_eV": 0.02, "reference_sites_in_r²SCAN": [{"neighbours": "7 O at 2.04 to 2.39 Å", "Bader_charge_e": 2.56}]}, {"line": "Zr 3d", "atom": "Zr2", "which": "the defect's own Zr", "neighbours_in_r²SCAN": "7 O at 2.05 to 2.27 Å", "Bader_charge_in_r²SCAN_e": 2.66, "against": "the line of Zr_Hf(0) in the same crystal", "shift_eV": {"r²SCAN": 0.04, "HSE06": 0.04, "PBEsol": 0.03}, "agreement_between_methods": "The three methods agree that it's within 0.1 eV of zero. They span 0.01 eV.", "parts_in_r²SCAN_eV": {"initial_state": 0.04, "screening": 0.0}, "alignment_and_images_included_in_r²SCAN_eV": 0.02, "reference_sites_in_r²SCAN": [{"neighbours": "7 O at 2.05 to 2.26 Å", "Bader_charge_e": 2.66}]}, {"line": "O 1s", "atom": "O4", "which": "the O whose bonds the defect changes most, or one of several such, which is on or near a site of its own, 2.0 Å from the nearest part of the defect", "neighbours_in_r²SCAN": "1 Sn at 2.05 Å, 1 Zr at 2.07 Å and 1 Hf at 2.13 Å", "Bader_charge_in_r²SCAN_e": -1.29, "against": "the line of O on the same kind of site in the perfect crystal", "shift_eV": {"r²SCAN": 0.03, "HSE06": 0.04, "PBEsol": 0.01}, "shift_from_the_mean_line_of_all_its_sites_eV": {"r²SCAN": -0.21, "HSE06": -0.22, "PBEsol": -0.22}, "agreement_between_methods": "The three methods agree that it's within 0.1 eV of zero. They span 0.03 eV.", "parts_in_r²SCAN_eV": {"initial_state": 0.14, "screening": -0.11}, "alignment_and_images_included_in_r²SCAN_eV": 0.04, "reference_sites_in_r²SCAN": [{"share": 0.5, "neighbours": "4 Hf at 2.14 to 2.25 Å", "Bader_charge_e": -1.35, "shift_from_the_mean_eV": 0.24}, {"is_this_atom's": true, "share": 0.5, "neighbours": "3 Hf at 2.04 to 2.14 Å", "Bader_charge_e": -1.29, "shift_from_the_mean_eV": -0.24}]}], "structure_in_r²SCAN": {"shape": "One Sn lies on a 7-fold site of Hf, with 7 O at 2.04 to 2.39 Å. One Zr lies on a 7-fold site of Hf, with 7 O at 2.05 to 2.27 Å. Those two atoms are 3.90 Å apart.", "largest_force_eV_per_Å": 0.03, "triplet_above_the_closed_shell_at_this_structure_and_k_point_eV": 4.45, "nearest_and_most_shifted_atoms": {"columns": "atom, x, y and z (Å from the defect's middle), Bader charge (e), and initial-state shift (eV; Hf 4f, O 1s, Sn 3d and Zr 3d) from its own site in the perfect crystal, or for one of the defect's own atoms from its reference", "rows": ["Sn1 -1.423 -1.311 0.237 +2.56 +0.01", "Zr2 1.424 1.311 -0.236 +2.66 +0.04", "O3 0.301 -2.363 0.487 -1.29 +0.12", "O4 -0.307 0.216 -0.542 -1.29 +0.14", "O5 0.259 2.834 0.482 -1.30 +0.03", "O6 -2.096 -2.691 -1.202 -1.33 +0.22", "O7 -0.682 -0.609 2.100 -1.30 +0.02", "O8 -2.996 -0.174 1.142 -1.34 +0.08", "O9 0.686 1.977 -2.137 -1.29 +0.01", "O10 2.106 -0.161 1.175 -1.36 +0.03", "O11 3.015 2.440 -1.228 -1.35 +0.01", "O12 -2.516 -2.820 1.393 -1.34 +0.13", "O13 2.539 -0.240 -1.454 -1.36 +0.00", "O14 2.585 2.371 1.396 -1.35 +0.02", "O15 -2.627 -0.184 -1.495 -1.34 -0.22", "Hf16 1.041 -1.702 2.384 +2.65 -0.04", "Hf17 -1.033 0.882 -2.433 +2.65 -0.09", "Hf18 -3.237 -1.679 -2.854 +2.65 -0.07"]}, "references": {"Sn_Hf(0)": "One Sn lies on a 7-fold site of Hf, with 7 O at 2.04 to 2.39 Å.", "Zr_Hf(0)": "One Zr lies on a 7-fold site of Hf, with 7 O at 2.05 to 2.26 Å."}, "primitive_cell_Å": ["5.1136 0.0000 -0.0068", "0.0000 5.1816 0.0000", "-0.8647 0.0000 5.2237"], "supercell_matrix": [[-1, 2, -1], [1, 2, 1], [2, -1, -1]], "nearest_image_Å": 12.4}, "run_times": ["r²SCAN relaxation in VASP, with core levels and a triplet's single point, 3 runs (144 atoms): 491 to 1,025 s each on 16 vCPUs (AMD EPYC, Intel Xeon).", "r²SCAN relaxation of the perfect cell in VASP, with core levels and Bader charges (144 atoms): 341 s on 16 vCPUs (AMD EPYC).", "r²SCAN single point in VASP, and its Bader charges in critic2, 4 runs (144 atoms): 203 to 287 s each on 16 vCPUs (AMD EPYC, Intel Xeon).", "r²SCAN single points without a core hole and with each, in VASP, from a semilocal warm-up, 4 runs (144 atoms): 433 to 1,129 s each on 16 vCPUs (AMD EPYC, Intel Xeon).", "HSE06 single point without a core hole, in VASP, from a semilocal warm-up, 4 runs (144 atoms): 1,096 to 2,156 s each on 16 vCPUs (AMD EPYC, Intel Xeon).", "HSE06 single point with a core hole, in VASP, from a semilocal warm-up, 7 runs (144 atoms): 1,254 to 1,915 s each on 16 vCPUs (AMD EPYC, Intel Xeon).", "PBEsol single points without a core hole and with each, in VASP, from a semilocal warm-up, 4 runs (144 atoms): 199 to 549 s each on 16 vCPUs (AMD EPYC).", "PBEsol single point without a core hole, in VASP, from a semilocal warm-up (144 atoms): 222 s on 16 vCPUs (AMD EPYC)."]}